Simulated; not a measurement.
{"formula": "SrRuZnP", "space_group": "P4/nmm", "property": "Bader charges", "method": {"name": "r²SCAN, with Bader's analysis of the density", "program": "our DFT code", "known_error": "In our tests on over 100 crystals, our DFT code's and VASP's mean charges of an element differed by 0.01 e in the median, and by about 0.3 e at most, in perchlorates, where our DFT code's match a calculation with all the electrons."}, "notes": ["A Bader charge is not an oxidation state: in a salt it's usually smaller, and in an alloy it also counts how the atoms share the space.", "Our own script averages the atoms' charges, and gives any maximum of the density on a bond between two like atoms of a non-metal or metalloid to those atoms.", "Electrons between the atoms, as in an electride, count as an atom's unless the density has a maximum there."], "structure": {"origin_choice": 2, "cell": {"a": 3.967, "c": 11.235}, "sites": [["Sr", "2c", 0.25, 0.25, 0.2463], ["Ru", "2a", 0.75, 0.25, 0], ["Zn", "2b", 0.75, 0.25, 0.5], ["P", "2c", 0.25, 0.25, 0.8935]], "relaxed_in": "r²SCAN", "starting_structure": "a calculated one from the Alexandria database"}, "values": {"mean_charges_e": {"Sr": 1.38, "Ru": -0.18, "Zn": -0.48, "P": -0.72}, "mean_basin_volumes_Å3": {"Sr": 20.7, "Ru": 16.6, "Zn": 29.1, "P": 22.0}}, "ground_state": {"method": "r²SCAN", "program": "our DFT code", "energy_above_hull_meV_per_atom": 105, "magnetic_order": "none"}, "run_times": {"this_property": ["Our DFT code, r²SCAN single point with Bader charges (8 atoms, 486 k-points): 25 s on 4 vCPUs (AMD EPYC)."]}}